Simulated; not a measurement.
{"title": "Selective deposition: binding and first reactions of SiMe₃(NMe₂) [(dimethylamino)trimethylsilane] on Si₀.₅Ge₀.₅(100)-(2×1), with one H on each dimer atom", "notation": "A star marks what is bound to the surface. Me is methyl and NMe₂ is dimethylamido.", "series": [{"series": "Selective deposition: SiMe₃(NMe₂) [(dimethylamino)trimethylsilane] on each surface", "what_changes": "the surface"}, {"series": "Selective deposition: each inhibitor on Si₀.₅Ge₀.₅(100)-(2×1), with one H on each dimer atom", "what_changes": "the inhibitor"}], "method": {"slab": "The slab was cut from the bulk crystal, with 7 atomic layers and an H-capped back. The lowest 2 layers and their H are held. For this record DFT relaxed all but the 32 held atoms of the slab's 80 (Ge₂₈Si₂₈H₂₄), in a periodic cell of 11.07 by 11.07 Å at 90° (1.22 nm²) that is 30 Å high.", "dft": "Plane-wave PAW DFT, with a cutoff of 510 eV (around which the plane waves fade out), a 2×2 mesh of k-points shifted from Γ by 0.5 and 0.5 of a step, Gaussian smearing of 0.01 eV and a dipole correction. Each gas is one molecule in a box, at the same cutoff. Structures were converged on r²SCAN+rVV10's own forces, to 0.03 eV/Å unless a doubt says otherwise, by our optimiser, in which a learned potential only chooses the next point. Each energy is then a single point with a search for lower electronic states, magnetic ones included. The values in HSE06-D3(BJ), optB88-vdW, rev-vdW-DF2 and ωB97M-V are such single points on r²SCAN+rVV10's structures, and not those methods' own minima or saddles.", "search_for_poses": "Poses of the whole molecule were proposed by the learned potential PET-MAD-S 1.6.0 and another learned potential, from 240 starts and by brief heating. DFT relaxed 6 of the lowest. The bound state is the lowest that stayed whole, of those and of the reactions' own starts, and a lower one may exist.", "search_for_reactions": "The sorts of reaction were chosen by rule, from the molecule's groups and the face's sites. Each was searched with the potential PET-MAD (PET-MAD-S 1.6, learned from r²SCAN without spin), with D3(BJ) added, from many docked starts at a few sites of each kind and from the lowest poses, by climbing from half-made bonds and by driving them. A second search with a learned potential proposed further paths. DFT followed the likeliest paths of the likeliest sorts, going by their tops and by how firmly their products are held. A product is its own path's, and a lower one may lie at another site. A saddle has a negative curvature in DFT, and was followed down on both sides. No barrier was searched for between the gas, the bound state and a path's own start. A lower path, or another reaction altogether, may exist.", "warnings": "The optimiser's points go through the program's interface for dynamics, which can warn of a trajectory's energy whenever the search jumps to an unrelated structure. A real change of electronic state at a given structure shows against its single point, and is then listed as a doubt.", "states": "All of these are r²SCAN+rVV10's, unless a key names another method. An atom's number is its place in the cell, and a bonded neighbour is any atom within about 1.3 times the sum of the covalent radii, which at a saddle can be a mere contact. Energies count from the surface before the step, with any arriving gas far away. An imaginary wavenumber is from DFT's curvature along a direction that the optimiser's model gave, so its size is a lower limit. Bader's charges are left out where their basins were doubtful, and on a slab with covalent bonds between like atoms, where their signs can mislead. Löwdin's are on another scale, and are too positive by the electrons that their orbitals miss, as their mean shows. A slab's gap and edges are those of the whole thin slab at its k-points, surface states and underside included, so they aren't the material's own. Those points omit Γ, so they can overstate even the slab's gap, and serve only to compare states. Where a molecule has no bound empty level, its LUMO is a state of its box. The dipole is the whole cell's, and is positive where its positive end is on top. Lists of vibrations hold the other atoms still, and so can give a smaller imaginary one. Positions are those of the molecule and the atoms that hold it, with the vacuum along +z."}, "known_errors": ["This method's transition states missed our check against measurements: r²SCAN+rVV10 put 18 of 19, mostly of small molecules on silicon and metals, lower against the gas than experiments do, and was off by 0.38 eV on average (76% of their mean size, or 3.7 decades in a rate at 250 °C), and rev-vdW-DF2 by 0.30 eV (59%). A second check judged r²SCAN+rVV10's mean errors by pass marks that we fixed beforehand. Its measurements are mostly of small molecules, and its desorptions mostly of weakly bound ones, near 200 K. The 55 free-energy barriers to desorption from metals were 22% off, mostly too high, which passes, but is no better than guessing one value for all (rev-vdW-DF2 was 30% off, mostly too low, and misses). Without Au and Ag r²SCAN+rVV10's error is 32%, which would miss. The 31 on bare oxides and graphite were 18% off, which passes (rev-vdW-DF2 was 29% off, and misses). The 20 prefactors of desorption were 1.5 decades off, mostly too high, which only just passes, but is no better than guessing one value for all. The 16 free-energy barriers to a first reaction on metals were 26% off, mostly too low, which misses (rev-vdW-DF2 was 26% off, mostly too low, and misses). The 14 free-energy barriers to a layer's decomposition on metals were 51% off, mostly too high, which misses, and is no better than guessing one value for all (rev-vdW-DF2 was 50% off, and misses). The worst was four times too high, in a perfect layer that left its fragments no free site, and 3 more layers gave no value. The 10 chances that a precursor reacts at a collision were 4.2 decades off, too high in 8, which misses, and is no better than guessing one value for all (rev-vdW-DF2 was 4.0 decades off, too high in 8, and misses). About half of those references are our estimates from the dose that saturates a face, whereas the calculation is for its best site. The 12 chances that H₂ or CH₄ reacts at a collision with a metal were 1.6 decades off, too high in 12, which passes (rev-vdW-DF2 was 1.0 decades off, too high in 10, and passes). The 43 full layers' densities were 27% off, which misses. On metals the outcome was right for 42 of 43 molecules that react on heating, and 18 of 27 that leave whole, which misses. Another 5 of its slowest cases hadn't ended. No rate was checked for a precursor of Mo, Ru or Hf, on a native oxide, or for any precursor on a layer.", "In r²SCAN+rVV10, 39 bound states moved by 0.02 eV on average (1% of the binding), and by 0.2 eV at most. The tops of 34 fastest reactions moved by 0.11 eV (11% of the barrier): four were lower by 0.1 to 0.5 eV, and three were higher, the worst by 0.8 and 1.2 eV. Once a slower reaction's top fell by 0.5 eV, which made it the fastest. Both searches share their potentials and their rules for sites, so they can miss the same path.", "Outside the rates, energies are electronic ones, extrapolated to no smearing, with no zero-point, thermal or entropy terms and no spin–orbit coupling. They hold for this slab and coverage, and the slab's size wasn't varied for this case.", "The face is one ideal slab, without steps, defects or impurities other than any that its description names, and it carries one such molecule in each cell.", "These are calculated steps on ideal slabs, and no forecast of whether or where a film grows, even where the methods agree. A rule that we built on such steps called 22 of 50 published cases of selective deposition rightly (44%), where always saying “no selectivity” gets 25.", "Our H-terminated SiGe(100) is taken to keep all its H, but a dimer's loss of H₂ costs only 1.7 eV on average in r²SCAN+rVV10. So a hot face has some bare dimers, whose reactions are left out, and can outweigh those that are given."], "doubts": ["The alloy is one random arrangement, with each layer half Ge and every dimer Si–Ge, whereas Ge gathers at a real face."], "binding": {"value": {"quantity": "adsorption energy, which is negative where it binds. With its sign turned it's the barrier to desorption, if none lies in the way of adsorption", "eV": {"r²SCAN+rVV10": -0.46, "HSE06-D3(BJ)": -0.59, "optB88-vdW": -0.62, "rev-vdW-DF2": -0.46, "ωB97M-V": -0.54}, "agreement": "The slab's 5 methods with dispersion agree on the sign, and span 0.16 eV, or 35% of r²SCAN+rVV10's value."}, "relaxed_poses_above_the_lowest_in_r²SCAN+rVV10_eV": "0.00, 0.00, 0.01, 0.01, 0.01, 0.01. These are the relaxations' own energies, before any search for a lower magnetic state.", "held_by": "no bond or hydrogen bond, going by distances", "shortest_distances_Å": {"its N to the face's H": 2.22}, "states": {"the surface alone": {"bonded_neighbours_Å": {"H74": "Ge50 1.54"}, "loewdin_charges_e": {"H74": -0.01, "mean of all atoms": 0.03}, "gap_eV": {"r²SCAN+rVV10": 1.68, "HSE06-D3(BJ)": 2.07}, "band_edges_from_the_vacuum_eV": {"r²SCAN+rVV10": {"highest_filled": -5.06, "lowest_empty": -3.38}, "HSE06-D3(BJ)": {"highest_filled": -5.27, "lowest_empty": -3.2}}, "dipole_e_Å": 0.01}, "the free molecule": {"bonded_neighbours_Å": {"Si81": "N95 1.73, C82 1.87, C86 1.87, C90 1.88", "N95": "C94 1.45, C96 1.45, Si81 1.73"}, "loewdin_charges_e": {"Si81": 1.33, "N95": -0.48, "mean of all atoms": 0.03}, "homo_lumo_gap_eV": {"r²SCAN+rVV10": 4.76, "HSE06-D3(BJ)": 5.12}}, "the bound molecule": {"bonded_neighbours_Å": {"H74": "Ge50 1.54", "Si81": "N95 1.73, C82 1.87, C86 1.87, C90 1.87", "N95": "C94 1.45, C96 1.45, Si81 1.73"}, "loewdin_charges_e": {"H74": -0.01, "Si81": 1.31, "N95": -0.46, "mean of all atoms": 0.03}, "gap_eV": {"r²SCAN+rVV10": 1.67, "HSE06-D3(BJ)": 2.07}, "dipole_e_Å": 0.17}}, "vibrations": {"method": "r²SCAN+rVV10, harmonic, with imaginary wavenumbers written as negative", "moving_atoms": "C5H15NSi", "zero_point_energy_less_the_reactants_eV": 0.01, "wavenumbers_per_cm": [3102, 3098, 3095, 3093, 3092, 3090, 3088, 3087, 3012, 3010, 3009, 2974, 2966, 2937, 2928, 1517, 1495, 1475, 1468, 1465, 1457, 1453, 1448, 1443, 1439, 1435, 1432, 1313, 1271, 1264, 1261, 1199, 1159, 1114, 1087, 1010, 859, 848, 843, 764, 747, 684, 675, 670, 663, 578, 368, 334, 300, 244, 231, 220, 204, 196, 191, 182, 173, 151, 113, 76, 63, 61, 44, 39, 19, 13]}, "positions_Å": "Ge50 8.79 7.78 15.12; H74 8.37 8.17 16.55; Si81 8.72 9.63 19.01; C82 10.48 9.02 18.82; H83 10.64 8.55 17.85; H84 11.17 9.87 18.90; H85 10.75 8.30 19.59; C86 8.38 11.05 17.83; H87 9.14 11.82 17.96; H88 7.41 11.52 18.01; H89 8.41 10.72 16.79; C90 8.49 10.28 20.76; H91 7.47 10.63 20.91; H92 9.16 11.11 20.97; H93 8.69 9.50 21.50; C94 7.95 6.93 18.88; N95 7.65 8.32 18.64; C96 6.26 8.53 18.29; H97 9.01 6.80 19.12; H98 7.74 6.33 17.99; H99 7.36 6.52 19.71; H100 6.04 9.59 18.17; H101 5.58 8.14 19.06; H102 6.01 8.03 17.35"}, "reactions": [{"sort": "exchange of its NMe₂ with the face's Ge–H", "equation": "Ge–H* + SiMe₃(NMe₂) → Ge–SiMe₃* + HNMe₂", "reacting_bonds": {"where_the_path's_search_began": "at a GeH bonded to two Ge and one Si, with that group's own hydrogen", "bonds_to_form": ["H76–N95", "Si81–Ge52"], "bonds_to_break": ["Ge52–H76"], "bonds_free_to_break_or_stay": ["Si81–N95"]}, "outcome": "Two saddles were found on the path.", "values": [{"quantity": "barrier, from the bound molecule to the highest saddle", "eV": {"r²SCAN+rVV10": 0.9, "HSE06-D3(BJ)": 0.84, "optB88-vdW": 0.85, "rev-vdW-DF2": 0.81, "ωB97M-V": 1.0}, "agreement": "The slab's 5 methods with dispersion span 0.19 eV, or 21% of r²SCAN+rVV10's value."}, {"quantity": "energy of the highest saddle, from the reactants apart", "eV": {"r²SCAN+rVV10": 0.43, "HSE06-D3(BJ)": 0.25, "optB88-vdW": 0.23, "rev-vdW-DF2": 0.35, "ωB97M-V": 0.46}, "agreement": "The slab's 5 methods with dispersion agree on the sign, and span 0.23 eV, or 53% of r²SCAN+rVV10's value."}, {"quantity": "reaction energy with all the products on the surface, from the reactants apart", "eV": {"r²SCAN+rVV10": -0.39, "HSE06-D3(BJ)": -0.67, "optB88-vdW": -0.57, "rev-vdW-DF2": -0.42, "ωB97M-V": -0.44}, "agreement": "The slab's 5 methods with dispersion agree on the sign, and span 0.28 eV, or 72% of r²SCAN+rVV10's value."}, {"quantity": "reaction energy with the by-product in the gas, from the reactants apart", "eV": {"r²SCAN+rVV10": -0.07, "HSE06-D3(BJ)": -0.32, "optB88-vdW": -0.18, "rev-vdW-DF2": -0.12, "ωB97M-V": -0.08}, "agreement": "The slab's 5 methods with dispersion agree on the sign, and span 0.25 eV, about a value near zero."}, {"quantity": "desorption energy of the by-product, which includes the surface's relaxation afterwards, with no barrier searched for", "eV": {"r²SCAN+rVV10": 0.31, "HSE06-D3(BJ)": 0.35, "optB88-vdW": 0.4, "rev-vdW-DF2": 0.3, "ωB97M-V": 0.35}, "agreement": "The slab's 5 methods with dispersion agree on the sign, and span 0.10 eV, or 32% of r²SCAN+rVV10's value."}], "states": [{"state": "the path's start", "is": "a minimum", "energy_eV": -0.45, "lengths_Å": {"H76–N95": 2.29, "Si81–Ge52": 4.46, "Ge52–H76": 1.54, "Si81–N95": 1.73}, "bonded_neighbours_Å": {"Ge52": "H76 1.54, Ge44 2.44, Ge45 2.44, Si49 2.45", "H76": "Ge52 1.54", "Si81": "N95 1.73, C86 1.87, C82 1.87, C90 1.87", "N95": "C94 1.44, C96 1.45, Si81 1.73"}, "loewdin_charges_e": {"Ge52": 0.05, "H76": -0.01, "Si81": 1.32, "N95": -0.46, "mean of all atoms": 0.03}, "gap_eV": {"r²SCAN+rVV10": 1.67, "HSE06-D3(BJ)": 2.07}, "dipole_e_Å": 0.17}, {"state": "saddle 1", "is": "a saddle", "energy_eV": -0.18, "lengths_Å": {"H76–N95": 1.32, "Si81–Ge52": 4.13, "Ge52–H76": 1.82, "Si81–N95": 1.81}, "angles_deg": {"Ge52–H76–N95": 169, "Si81–N95–H76": 105, "H76–Ge52–Si81": 20, "N95–Si81–Ge52": 45}, "imaginary_wavenumber_per_cm": 697, "bonded_neighbours_Å": {"Ge52": "H76 1.82, Ge44 2.46, Ge45 2.47, Si49 2.47", "H76": "N95 1.32, Ge52 1.82", "Si81": "N95 1.81, C86 1.86, C82 1.86, C90 1.87", "N95": "H76 1.32, C96 1.47, C94 1.47, Si81 1.81"}, "loewdin_charges_e": {"Ge52": -0.21, "H76": 0.14, "Si81": 1.31, "N95": -0.35, "mean of all atoms": 0.03}, "gap_eV": {"r²SCAN+rVV10": 1.66, "HSE06-D3(BJ)": 2.05}, "dipole_e_Å": 1.0}, {"state": "intermediate 1", "is": "a minimum", "energy_eV": -0.19, "lengths_Å": {"H76–N95": 1.15, "Si81–Ge52": 4.15, "Ge52–H76": 2.01, "Si81–N95": 1.84}}, {"state": "saddle 2", "is": "a saddle", "energy_eV": 0.43, "lengths_Å": {"H76–N95": 1.02, "Si81–Ge52": 2.82, "Ge52–H76": 2.42, "Si81–N95": 2.08}, "angles_deg": {"Ge52–H76–N95": 121, "Si81–N95–H76": 102, "H76–Ge52–Si81": 56, "N95–Si81–Ge52": 76}, "imaginary_wavenumber_per_cm": 73, "bonded_neighbours_Å": {"Ge52": "Ge45 2.47, Ge44 2.48, Si49 2.50, Si81 2.82", "H76": "N95 1.02", "Si81": "C82 1.87, C86 1.89, C90 1.91, N95 2.08, Ge52 2.82", "N95": "H76 1.02, C96 1.48, C94 1.48, Si81 2.08"}, "loewdin_charges_e": {"Ge52": -0.23, "H76": 0.32, "Si81": 1.11, "N95": -0.28, "mean of all atoms": 0.03}, "gap_eV": {"r²SCAN+rVV10": 1.65, "HSE06-D3(BJ)": 2.04}, "dipole_e_Å": 0.82}, {"state": "the path's end", "is": "a minimum", "energy_eV": -0.39, "lengths_Å": {"H76–N95": 1.01, "Si81–Ge52": 2.4, "Ge52–H76": 4.15, "Si81–N95": 4.09}, "bonded_neighbours_Å": {"Ge52": "Si81 2.40, Si49 2.46, Ge44 2.46, Ge45 2.46", "H76": "N95 1.01", "Si81": "C90 1.87, C82 1.87, C86 1.88, Ge52 2.40", "N95": "H76 1.01, C94 1.45, C96 1.45"}, "loewdin_charges_e": {"Ge52": -0.08, "H76": 0.29, "Si81": 1.02, "N95": -0.39, "mean of all atoms": 0.03}, "gap_eV": {"r²SCAN+rVV10": 1.67, "HSE06-D3(BJ)": 2.06}, "dipole_e_Å": 0.26}, {"state": "the surface after the step", "is": "a minimum", "lengths_Å": {"Si81–Ge52": 2.4}, "bonded_neighbours_Å": {"Ge52": "Si81 2.40, Si49 2.46, Ge44 2.46, Ge45 2.46", "Si81": "C82 1.87, C90 1.87, C86 1.87, Ge52 2.40"}, "loewdin_charges_e": {"Ge52": -0.09, "Si81": 1.01, "mean of all atoms": 0.03}, "gap_eV": {"r²SCAN+rVV10": 1.67, "HSE06-D3(BJ)": 2.07}, "band_edges_from_the_vacuum_eV": {"r²SCAN+rVV10": {"highest_filled": -4.71, "lowest_empty": -3.04}, "HSE06-D3(BJ)": {"highest_filled": -4.93, "lowest_empty": -2.86}}, "dipole_e_Å": 0.25}, {"state": "the leaving gas", "is": "a molecule of C₂H₇N", "lengths_Å": {"H76–N95": 1.01}, "bonded_neighbours_Å": {"H76": "N95 1.01", "N95": "H76 1.01, C96 1.45, C94 1.45"}, "loewdin_charges_e": {"H76": 0.31, "N95": -0.41, "mean of all atoms": 0.04}, "homo_lumo_gap_eV": {"r²SCAN+rVV10": 5.14, "HSE06-D3(BJ)": 5.59}}], "vibrations_at_its_top": {"method": "r²SCAN+rVV10, harmonic, with imaginary wavenumbers written as negative", "moving_atoms": "C5H16NSi", "zero_point_energy_less_the_reactants_eV": 0.2, "wavenumbers_per_cm": [3338, 3151, 3141, 3117, 3113, 3106, 3103, 3100, 3091, 3084, 3078, 3031, 3029, 3014, 3013, 2990, 1503, 1498, 1491, 1481, 1466, 1460, 1447, 1437, 1436, 1431, 1428, 1425, 1418, 1277, 1272, 1266, 1249, 1228, 1127, 1062, 1044, 1020, 883, 862, 835, 831, 770, 755, 682, 671, 637, 611, 449, 424, 335, 290, 274, 266, 237, 234, 232, 208, 192, 181, 163, 133, 118, 81, 70, 63, 34, 24, -87]}, "positions_Å": {"saddle 2": "Ge44 6.87 1.50 13.95; Ge45 9.59 4.21 13.88; Si49 6.11 5.03 15.10; Ge52 7.86 3.27 15.38; H76 6.39 3.14 17.29; Si81 8.62 2.14 17.85; C82 8.24 0.36 17.42; H83 8.17 0.19 16.34; H84 9.08 -0.23 17.79; H85 7.34 -0.03 17.88; C86 10.36 2.62 17.29; H87 11.10 2.08 17.90; H88 10.53 3.69 17.42; H89 10.54 2.39 16.24; C90 8.98 2.16 19.72; H91 9.40 3.12 20.05; H92 9.77 1.42 19.88; H93 8.16 1.90 20.39; C94 5.77 2.16 18.96; N95 6.75 2.98 18.23; C96 6.91 4.32 18.85; H97 5.59 1.24 18.41; H98 4.82 2.71 19.06; H99 6.14 1.93 19.96; H100 7.62 4.90 18.26; H101 7.29 4.19 19.86; H102 5.95 4.84 18.88", "the surface after the step": "Ge44 6.84 1.46 13.95; Ge45 9.61 4.23 13.86; Si49 6.08 5.07 15.11; Ge52 7.80 3.32 15.24; Si81 8.56 2.84 17.47; C82 7.81 1.22 18.04; H83 8.08 0.40 17.37; H84 8.18 0.97 19.04; H85 6.72 1.28 18.09; C86 10.43 2.70 17.44; H87 10.79 2.27 18.38; H88 10.90 3.67 17.31; H89 10.78 2.05 16.63; C90 8.05 4.25 18.59; H91 8.44 5.20 18.22; H92 8.44 4.09 19.60; H93 6.96 4.33 18.65"}}, {"sort": "exchange of its NMe₂ with the face's Si–H", "equation": "Si–H* + SiMe₃(NMe₂) → Si–SiMe₃* + HNMe₂", "reacting_bonds": {"where_the_path's_search_began": "at a SiH bonded to three Ge, with that group's own hydrogen", "bonds_to_form": ["H77–N95", "Si81–Si53"], "bonds_to_break": ["Si53–H77"], "bonds_free_to_break_or_stay": ["Si81–N95"]}, "outcome": "One saddle was found on the path.", "values": [{"quantity": "barrier, from the bound molecule to the highest saddle", "eV": {"r²SCAN+rVV10": 1.19, "HSE06-D3(BJ)": 1.14, "optB88-vdW": 1.2, "rev-vdW-DF2": 1.14, "ωB97M-V": 1.28}, "agreement": "The slab's 5 methods with dispersion span 0.14 eV, or 12% of r²SCAN+rVV10's value."}, {"quantity": "energy of the highest saddle, from the reactants apart", "eV": {"r²SCAN+rVV10": 0.73, "HSE06-D3(BJ)": 0.55, "optB88-vdW": 0.58, "rev-vdW-DF2": 0.69, "ωB97M-V": 0.75}, "agreement": "The slab's 5 methods with dispersion agree on the sign, and span 0.20 eV, or 27% of r²SCAN+rVV10's value."}, {"quantity": "reaction energy with all the products on the surface, from the reactants apart", "eV": {"r²SCAN+rVV10": -0.21, "HSE06-D3(BJ)": -0.52, "optB88-vdW": -0.39, "rev-vdW-DF2": -0.24, "ωB97M-V": -0.25}, "agreement": "The slab's 5 methods with dispersion agree on the sign, and span 0.31 eV, or 148% of r²SCAN+rVV10's value."}, {"quantity": "reaction energy with the by-product in the gas, from the reactants apart", "eV": {"r²SCAN+rVV10": 0.09, "HSE06-D3(BJ)": -0.17, "optB88-vdW": 0.0, "rev-vdW-DF2": 0.04, "ωB97M-V": 0.1}, "agreement": "The slab's 5 methods with dispersion disagree on the sign, and span 0.27 eV, about a value near zero."}, {"quantity": "desorption energy of the by-product, which includes the surface's relaxation afterwards, with no barrier searched for", "eV": {"r²SCAN+rVV10": 0.3, "HSE06-D3(BJ)": 0.35, "optB88-vdW": 0.39, "rev-vdW-DF2": 0.29, "ωB97M-V": 0.35}, "agreement": "The slab's 5 methods with dispersion agree on the sign, and span 0.10 eV, or 33% of r²SCAN+rVV10's value."}], "states": [{"state": "the saddle", "is": "a saddle", "energy_eV": 0.73, "lengths_Å": {"H77–N95": 1.02, "Si81–Si53": 2.58, "Si53–H77": 2.6, "Si81–N95": 2.29}, "angles_deg": {"Si53–H77–N95": 112, "Si81–N95–H77": 100, "H77–Si53–Si81": 62, "N95–Si81–Si53": 80}, "imaginary_wavenumber_per_cm": 77, "bonded_neighbours_Å": {"Si53": "Ge46 2.43, Ge45 2.43, Ge50 2.47, Si81 2.58", "H77": "N95 1.02", "Si81": "C82 1.89, C90 1.90, C86 1.91, N95 2.29, Si53 2.58", "N95": "H77 1.02, C96 1.47, C94 1.47, Si81 2.29"}, "loewdin_charges_e": {"Si53": -0.03, "H77": 0.3, "Si81": 1.02, "N95": -0.3, "mean of all atoms": 0.03}, "gap_eV": {"r²SCAN+rVV10": 1.66, "HSE06-D3(BJ)": 2.05}, "dipole_e_Å": 0.44}, {"state": "the path's end", "is": "a minimum", "energy_eV": -0.21, "lengths_Å": {"H77–N95": 1.01, "Si81–Si53": 2.36, "Si53–H77": 7.46, "Si81–N95": 6.72}, "bonded_neighbours_Å": {"Si53": "Si81 2.36, Ge46 2.39, Ge45 2.40, Ge50 2.45", "H77": "N95 1.01", "Si81": "C82 1.87, C86 1.87, C90 1.87, Si53 2.36", "N95": "H77 1.01, C96 1.45, C94 1.45"}, "loewdin_charges_e": {"Si53": 0.04, "H77": 0.3, "Si81": 0.98, "N95": -0.39, "mean of all atoms": 0.03}, "gap_eV": {"r²SCAN+rVV10": 1.67, "HSE06-D3(BJ)": 2.07}, "dipole_e_Å": 0.09}, {"state": "the surface after the step", "is": "a minimum", "lengths_Å": {"Si81–Si53": 2.36}, "bonded_neighbours_Å": {"Si53": "Si81 2.36, Ge46 2.40, Ge45 2.40, Ge50 2.45", "Si81": "C82 1.87, C86 1.87, C90 1.87, Si53 2.36"}, "loewdin_charges_e": {"Si53": 0.04, "Si81": 0.98, "mean of all atoms": 0.03}, "gap_eV": {"r²SCAN+rVV10": 1.67, "HSE06-D3(BJ)": 2.07}, "band_edges_from_the_vacuum_eV": {"r²SCAN+rVV10": {"highest_filled": -4.77, "lowest_empty": -3.09}, "HSE06-D3(BJ)": {"highest_filled": -4.98, "lowest_empty": -2.92}}, "dipole_e_Å": 0.21}]}, {"sort": "a swap of its NMe₂ for the hydrogen of the face's Si–H", "equation": "Si–H* + SiMe₃(NMe₂) → Si–NMe₂* + SiHMe₃", "reacting_bonds": {"where_the_path's_search_began": "at a SiH bonded to three Ge", "bonds_to_form": ["Si53–N95", "Si81–H77"], "bonds_to_break": ["Si53–H77"], "bonds_free_to_break_or_stay": ["Si81–N95"]}, "outcome": "One saddle was found on the path.", "values": [{"quantity": "barrier, from the bound molecule to the highest saddle", "eV": {"r²SCAN+rVV10": 1.24, "HSE06-D3(BJ)": 1.25, "optB88-vdW": 1.29, "rev-vdW-DF2": 1.23, "ωB97M-V": 1.34}, "agreement": "The slab's 5 methods with dispersion span 0.11 eV, or 9% of r²SCAN+rVV10's value."}, {"quantity": "energy of the highest saddle, from the reactants apart", "eV": {"r²SCAN+rVV10": 0.78, "HSE06-D3(BJ)": 0.66, "optB88-vdW": 0.67, "rev-vdW-DF2": 0.78, "ωB97M-V": 0.81}, "agreement": "The slab's 5 methods with dispersion agree on the sign, and span 0.15 eV, or 19% of r²SCAN+rVV10's value."}, {"quantity": "reaction energy with all the products on the surface, from the reactants apart", "eV": {"r²SCAN+rVV10": -0.36, "HSE06-D3(BJ)": -0.51, "optB88-vdW": -0.55, "rev-vdW-DF2": -0.38, "ωB97M-V": -0.45}, "agreement": "The slab's 5 methods with dispersion agree on the sign, and span 0.19 eV, or 53% of r²SCAN+rVV10's value."}, {"quantity": "reaction energy with the by-product in the gas, from the reactants apart", "eV": {"r²SCAN+rVV10": -0.09, "HSE06-D3(BJ)": -0.15, "optB88-vdW": -0.17, "rev-vdW-DF2": -0.12, "ωB97M-V": -0.11}, "agreement": "The slab's 5 methods with dispersion agree on the sign, and span 0.08 eV, about a value near zero."}, {"quantity": "desorption energy of the by-product, which includes the surface's relaxation afterwards, with no barrier searched for", "eV": {"r²SCAN+rVV10": 0.27, "HSE06-D3(BJ)": 0.36, "optB88-vdW": 0.38, "rev-vdW-DF2": 0.26, "ωB97M-V": 0.34}, "agreement": "The slab's 5 methods with dispersion agree on the sign, and span 0.12 eV, or 44% of r²SCAN+rVV10's value."}], "states": [{"state": "the saddle", "is": "a saddle", "energy_eV": 0.78, "lengths_Å": {"Si53–N95": 1.91, "Si81–H77": 1.76, "Si53–H77": 1.71, "Si81–N95": 2.03}, "angles_deg": {"H77–Si53–N95": 73, "Si81–N95–Si53": 93, "Si53–H77–Si81": 111, "N95–Si81–H77": 69}, "imaginary_wavenumber_per_cm": 93, "bonded_neighbours_Å": {"Si53": "H77 1.71, N95 1.91, Ge45 2.42, Ge46 2.48, Ge50 2.49", "H77": "Si53 1.71, Si81 1.76", "Si81": "H77 1.76, C82 1.88, C90 1.89, C86 1.90, N95 2.03", "N95": "C94 1.47, C96 1.48, Si53 1.91, Si81 2.03"}, "loewdin_charges_e": {"Si53": 0.47, "H77": -0.17, "Si81": 1.18, "N95": -0.38, "mean of all atoms": 0.03}, "gap_eV": {"r²SCAN+rVV10": 1.62, "HSE06-D3(BJ)": 2.01}, "dipole_e_Å": 0.34}, {"state": "the path's end", "is": "a minimum", "energy_eV": -0.36, "lengths_Å": {"Si53–N95": 1.73, "Si81–H77": 1.49, "Si53–H77": 3.85, "Si81–N95": 4.16}, "bonded_neighbours_Å": {"Si53": "N95 1.73, Ge45 2.40, Ge46 2.41, Ge50 2.45", "H77": "Si81 1.49", "Si81": "H77 1.49, C82 1.87, C86 1.87, C90 1.87", "N95": "C96 1.45, C94 1.45, Si53 1.73"}, "loewdin_charges_e": {"Si53": 0.57, "H77": -0.14, "Si81": 1.07, "N95": -0.43, "mean of all atoms": 0.03}, "gap_eV": {"r²SCAN+rVV10": 1.59, "HSE06-D3(BJ)": 2.0}, "dipole_e_Å": 0.28}, {"state": "the surface after the step", "is": "a minimum", "lengths_Å": {"Si53–N95": 1.73}, "bonded_neighbours_Å": {"Si53": "N95 1.73, Ge45 2.39, Ge46 2.41, Ge50 2.45", "N95": "C96 1.45, C94 1.45, Si53 1.73"}, "loewdin_charges_e": {"Si53": 0.57, "N95": -0.44, "mean of all atoms": 0.03}, "gap_eV": {"r²SCAN+rVV10": 1.6, "HSE06-D3(BJ)": 2.01}, "band_edges_from_the_vacuum_eV": {"r²SCAN+rVV10": {"highest_filled": -4.71, "lowest_empty": -3.11}, "HSE06-D3(BJ)": {"highest_filled": -4.95, "lowest_empty": -2.94}}, "dipole_e_Å": 0.21}]}], "other_sorts_that_were_searched": [{"sort": "a swap of its NMe₂ for the hydrogen of the face's Ge–H", "equation": "Ge–H* + SiMe₃(NMe₂) → Ge–NMe₂* + SiHMe₃", "outcome": "The potential ranked it behind those above, so DFT didn't follow it."}, {"sort": "scission of its Si–NMe₂ bond", "equation": "SiMe₃(NMe₂) → SiMe₃* + NMe₂*", "outcome": "The potential ranked it behind those above, so DFT didn't follow it."}], "rates": {"about": "Rates are by transition-state theory, from each named method's energies on r²SCAN+rVV10's structures, with a value for each temperature. The spread is the range of the methods' logarithms. rev-vdW-DF2 and optB88-vdW are close kin, so their agreement shows little. Gases are ideal, with their translation, rigid rotation, symmetry number and spin. Calculated vibrations are r²SCAN+rVV10's harmonic ones, of the whole molecule and of the surface's light atoms that it engages. A small imaginary one counts as real, and any under 50 cm⁻¹ is raised to that. Estimated vibrations come from a rule of ours, which turns a gas's rigid motions into soft vibrations and is fitted to calculated ones, so their prefactors are only typical ones. On 919 calculated states, most of them outside that fit, it misses the free energy's thermal part by 12% on average (about 13-fold in a rate at 280 °C), and by far more with bulky ligands, so it's shifted to match a like calculated state where there is one. Every site is taken to cover 0.2 nm², to match the calculated one, to ignore its neighbours and to trap each molecule that strikes it while it's empty. Desorption follows from that by detailed balance. “At once” marks a constant over kT/h, about 10¹³ s⁻¹, where this theory fails and no spread is given. A reaction's rate is how fast an unreacted site is converted for good, if that were its only reaction. A product can fall back until its by-product leaves, or until a further step uses it up, which is assumed to take a second. Only the time that a site spends unreacted is counted, so a rate can exceed that step's. The rate includes the wait for a molecule, so it can't exceed the collisions, and methods that all reach that limit may still differ on the barrier. Tunnelling, other conformers and a weakly bound molecule's free gliding are left out, so the spread isn't the whole error. These are single steps on an ideal face, and not rates of growth.", "celsius": [150, 250, 350, 450], "gas_pressure_Pa": 10, "log10_collisions_with_a_site_per_second": [4.4, 4.3, 4.3, 4.3], "the_whole_molecule": {"vibrations": "calculated", "entropy_of_adsorption_J_per_mol_K_at_250_C_and_1_bar": -168, "desorption": {"log10_rate_constant_per_second": {"r²SCAN+rVV10": [12.6, "at once", "at once", "at once"], "rev-vdW-DF2": [12.6, "at once", "at once", "at once"], "optB88-vdW": [10.7, 11.9, 12.7, "at once"], "HSE06-D3(BJ)": [11.1, 12.2, 12.9, "at once"], "ωB97M-V": [11.7, 12.7, "at once", "at once"], "spread": [1.9, null, null, null]}}, "log10_share_of_sites_taken_if_it_did_not_react": {"r²SCAN+rVV10": [-8.2, -9.1, -9.7, -10.1], "rev-vdW-DF2": [-8.3, -9.1, -9.7, -10.1], "optB88-vdW": [-6.3, -7.6, -8.4, -9.0], "HSE06-D3(BJ)": [-6.7, -7.9, -8.6, -9.2], "ωB97M-V": [-7.3, -8.4, -9.1, -9.5], "spread": [2.0, 1.5, 1.3, 1.1]}}, "reactions": [{"equation": "Ge–H* + SiMe₃(NMe₂) → Ge–SiMe₃* + HNMe₂", "vibrations": "calculated", "over_its_transition_state_from_the_bound_molecule": {"log10_prefactor_per_second_at_250_C": 11.0, "arrhenius_activation_energy_eV_at_250_C": {"r²SCAN+rVV10": 1.05, "rev-vdW-DF2": 0.96, "optB88-vdW": 1.01, "HSE06-D3(BJ)": 0.99, "ωB97M-V": 1.16}, "log10_rate_constant_per_second": {"r²SCAN+rVV10": [-1.5, 0.9, 2.5, 3.7], "rev-vdW-DF2": [-0.5, 1.7, 3.2, 4.3], "optB88-vdW": [-1.0, 1.3, 2.8, 4.0], "HSE06-D3(BJ)": [-0.8, 1.4, 3.0, 4.1], "ωB97M-V": [-2.8, -0.1, 1.6, 2.9], "spread": [2.3, 1.8, 1.6, 1.4]}}, "log10_reverse_rate_constant_per_second": {"r²SCAN+rVV10": [-0.1, 1.8, 3.1, 4.1], "rev-vdW-DF2": [0.4, 2.3, 3.5, 4.4], "optB88-vdW": [0.0, 1.9, 3.2, 4.2], "HSE06-D3(BJ)": [-1.3, 0.9, 2.4, 3.4], "ωB97M-V": [-1.1, 1.0, 2.5, 3.5], "spread": [1.7, 1.4, 1.1, 1.0]}, "desorption_of_its_by_product": {"log10_rate_constant_per_second": {"r²SCAN+rVV10": [12.9, "at once", "at once", "at once"], "rev-vdW-DF2": ["at once", "at once", "at once", "at once"], "optB88-vdW": [11.9, 12.6, 13.0, "at once"], "HSE06-D3(BJ)": [12.5, "at once", "at once", "at once"], "ωB97M-V": [12.4, 13.0, "at once", "at once"]}}, "log10_chance_that_a_colliding_molecule_reacts_before_it_leaves": {"r²SCAN+rVV10": [-14.1, -12.5, -11.4, -10.7], "rev-vdW-DF2": [-13.1, -11.8, -10.8, -10.1], "optB88-vdW": [-11.7, -10.6, -9.8, -9.3], "HSE06-D3(BJ)": [-11.9, -10.8, -10.0, -9.4], "ωB97M-V": [-14.5, -12.8, -11.7, -10.9], "spread": [2.8, 2.2, 1.9, 1.6]}, "log10_rate_per_site_per_second_if_it_were_the_only_reaction": {"r²SCAN+rVV10": [-9.7, -8.2, -7.2, -6.4], "rev-vdW-DF2": [-8.8, -7.4, -6.5, -5.8], "optB88-vdW": [-7.3, -6.3, -5.6, -5.0], "HSE06-D3(BJ)": [-7.5, -6.4, -5.7, -5.1], "ωB97M-V": [-10.1, -8.5, -7.4, -6.6], "spread": [2.8, 2.2, 1.8, 1.6]}}, {"equation": "Si–H* + SiMe₃(NMe₂) → Si–SiMe₃* + HNMe₂", "vibrations": "calculated and estimated", "over_its_transition_state_from_the_bound_molecule": {"log10_prefactor_per_second_at_250_C": 11.0, "log10_rate_constant_per_second": {"r²SCAN+rVV10": [-4.9, -1.8, 0.2, 1.7], "rev-vdW-DF2": [-4.3, -1.4, 0.6, 2.0], "optB88-vdW": [-5.0, -1.9, 0.1, 1.6], "HSE06-D3(BJ)": [-4.2, -1.3, 0.6, 2.0], "ωB97M-V": [-5.9, -2.7, -0.5, 1.1], "spread": [1.7, 1.4, 1.1, 0.9]}}, "log10_rate_per_site_per_second_if_it_were_the_only_reaction": {"r²SCAN+rVV10": [-13.0, -10.9, -9.4, -8.4], "rev-vdW-DF2": [-12.6, -10.5, -9.1, -8.1], "optB88-vdW": [-11.3, -9.5, -8.3, -7.3], "HSE06-D3(BJ)": [-10.9, -9.2, -8.0, -7.1], "ωB97M-V": [-13.3, -11.1, -9.6, -8.5], "spread": [2.4, 1.9, 1.6, 1.4]}}, {"equation": "Si–H* + SiMe₃(NMe₂) → Si–NMe₂* + SiHMe₃", "vibrations": "calculated and estimated", "over_its_transition_state_from_the_bound_molecule": {"log10_prefactor_per_second_at_250_C": 11.0, "log10_rate_constant_per_second": {"r²SCAN+rVV10": [-5.0, -1.9, 0.1, 1.6], "rev-vdW-DF2": [-4.9, -1.8, 0.2, 1.7], "optB88-vdW": [-5.6, -2.4, -0.3, 1.3], "HSE06-D3(BJ)": [-5.1, -2.0, 0.1, 1.6], "ωB97M-V": [-6.2, -2.9, -0.7, 0.9], "spread": [1.3, 1.1, 0.9, 0.8]}}, "log10_rate_per_site_per_second_if_it_were_the_only_reaction": {"r²SCAN+rVV10": [-13.2, -11.0, -9.5, -8.4], "rev-vdW-DF2": [-13.2, -11.0, -9.5, -8.4], "optB88-vdW": [-11.9, -10.0, -8.7, -7.7], "HSE06-D3(BJ)": [-11.8, -9.9, -8.6, -7.6], "ωB97M-V": [-13.5, -11.3, -9.7, -8.6], "spread": [1.7, 1.4, 1.1, 1.0]}}]}, "run_times": ["placing of the adsorbate's starts, by geometry alone: 5 s on 4 vCPUs (AMD EPYC).", "relaxations with a learned potential, and not DFT, 2 runs (102 atoms): 3 to 46 s each on one shared H100.", "anneals by molecular dynamics, and relaxations with a learned potential, and not DFT, 4 runs (88 to 102 atoms): 30 to 63 s each on one shared H100.", "search for poses with the learned potential PET-MAD-S 1.6.0 and D3 (102 atoms): 1,305 s on 16 vCPUs (AMD EPYC).", "r²SCAN+rVV10 relaxation, with the learned potential PET-MAD choosing the steps, 17 runs (80 to 102 atoms): 52 to 499 s each on 16 vCPUs (AMD EPYC, Intel Xeon).", "r²SCAN+rVV10 single point, with a search for lower electronic states, 23 runs (80 to 102 atoms): 84 to 480 s each on 16 vCPUs (AMD EPYC, Intel Xeon).", "r²SCAN+rVV10 relaxation of a molecule in the DFT code, with the learned potential PET-MAD choosing the steps, 4 runs (10 to 22 atoms): 36 to 44 s each on 8 vCPUs (AMD EPYC).", "r²SCAN+rVV10 single point of a molecule in the DFT code, with a search for lower electronic states, 4 runs (10 to 22 atoms): 17 to 62 s each on 8 vCPUs (AMD EPYC, Intel Xeon).", "search for the step's paths with the learned potential PET-MAD and D3(BJ), 5 runs (102 atoms): 2,482 to 6,736 s each on 16 vCPUs (AMD EPYC).", "first guesses at the step's saddles with the learned potential PET-MAD and D3(BJ), 5 runs (102 atoms): 313 to 481 s each on 16 vCPUs (AMD EPYC).", "searches for saddles and their ends with a learned potential, and not DFT, 14 runs (102 atoms): 8 to 749 s each on one shared H100.", "turning groups about their bonds, with no energies, 4 runs: 2 to 3 s each on 4 vCPUs (AMD EPYC, Intel Xeon).", "checks of the proposed structures with the learned potential PET-MAD and D3(BJ), 4 runs (102 atoms): 57 to 374 s each on 8 vCPUs (AMD EPYC, Intel Xeon).", "r²SCAN+rVV10 search for saddles and their ends in the DFT code, with the learned potential PET-MAD choosing the steps, 3 runs (102 atoms): 1,436 to 2,549 s each on 32 vCPUs (Intel Xeon).", "rev-vdW-DF2 single point of a molecule in the DFT code, with a search for lower electronic states, 4 runs (10 to 22 atoms): 27 to 63 s each on 8 vCPUs (AMD EPYC, Intel Xeon).", "optB88-vdW single point of a molecule in the DFT code, with a search for lower electronic states, 4 runs (10 to 22 atoms): 24 to 62 s each on 8 vCPUs (AMD EPYC, Intel Xeon).", "HSE06-D3(BJ) single point of a molecule in the DFT code, with a search for lower electronic states (22 atoms): 15 s on one H200.", "ωB97M-V single point of a molecule in the DFT code, with a search for lower electronic states (22 atoms): 21 s on one H200.", "HSE06-D3(BJ) single point of a molecule in the DFT code, with a search for lower electronic states, 3 runs (10 to 14 atoms): 32 to 77 s each on 8 vCPUs (AMD EPYC, Intel Xeon).", "ωB97M-V single point of a molecule in the DFT code, with a search for lower electronic states, 3 runs (10 to 14 atoms): 69 to 222 s each on 8 vCPUs (AMD EPYC, Intel Xeon).", "rev-vdW-DF2 single point, with a search for lower electronic states, 2 runs (80 to 102 atoms): 50 to 202 s each on 16 vCPUs (AMD EPYC, Intel Xeon).", "optB88-vdW single point, with a search for lower electronic states, 2 runs (80 to 102 atoms): 65 to 70 s each on 16 vCPUs (AMD EPYC).", "HSE06-D3(BJ) single point, with a search for lower electronic states, 2 runs (80 to 102 atoms): 330 to 808 s each on 16 vCPUs (AMD EPYC).", "ωB97M-V single point, with a search for lower electronic states, 2 runs (80 to 102 atoms): 1,975 to 2,524 s each on 16 vCPUs (AMD EPYC, Intel Xeon).", "rev-vdW-DF2 single points on 5 structures in the DFT code, with a search for lower electronic states (102 atoms): 695 s on 16 vCPUs (Intel Xeon).", "optB88-vdW single points on 5 structures in the DFT code, with a search for lower electronic states (102 atoms): 803 s on 16 vCPUs (Intel Xeon).", "HSE06-D3(BJ) single points on 5 structures in the DFT code, with a search for lower electronic states (102 atoms): 3,594 s on 16 vCPUs (Intel Xeon).", "ωB97M-V single points on 5 structures in the DFT code, with a search for lower electronic states (102 atoms): 9,793 s on 16 vCPUs (AMD EPYC).", "rev-vdW-DF2 single points on 4 structures in the DFT code, with a search for lower electronic states, 2 runs (102 atoms): 239 to 366 s each on 16 vCPUs (AMD EPYC).", "optB88-vdW single points on 4 structures in the DFT code, with a search for lower electronic states, 2 runs (102 atoms): 231 to 308 s each on 16 vCPUs (AMD EPYC).", "HSE06-D3(BJ) single points on 4 structures in the DFT code, with a search for lower electronic states, 2 runs (102 atoms): 2,197 to 2,640 s each on 16 vCPUs (AMD EPYC).", "ωB97M-V single points on 4 structures in the DFT code, with a search for lower electronic states, 2 runs (102 atoms): 7,682 to 8,907 s each on 16 vCPUs (AMD EPYC).", "r²SCAN+rVV10 force constants by finite differences in the DFT code, 11 runs (80 to 102 atoms): 120 to 3,122 s each on 16 vCPUs (AMD EPYC, Intel Xeon).", "r²SCAN+rVV10 force constants by finite differences in the DFT code, 2 runs (10 to 22 atoms): 202 to 1,002 s each on 8 vCPUs (AMD EPYC)."]}